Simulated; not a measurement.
{"formula": "C16H13Cl3N2O3S", "space_group": "P-1", "property": "Bader charges", "method": {"name": "r²SCAN+rVV10, with Bader's analysis of the density", "program": "our DFT code", "known_error": "In our tests on over 100 crystals, our DFT code's and VASP's mean charges of an element differed by 0.01 e in the median, and by about 0.3 e at most, in perchlorates, where our DFT code's match a calculation with all the electrons."}, "notes": ["Sites are numbered by element in the order of the structure's list, and are given only where an element's atoms differ by 0.05 e or more.", "A Bader charge is not an oxidation state: in a salt it's usually smaller, and in an alloy it also counts how the atoms share the space.", "Our own script averages the atoms' charges, and gives any maximum of the density on a bond between two like atoms of a non-metal or metalloid to those atoms.", "The remaining notes are on the crystal's structure and ground state.", "In a crystal of molecules, the gap in r²SCAN+rVV10 was typically 35 to 45% narrower than by G₀W₀ in our tests."], "structure": {"cell": {"a": 7.091, "b": 10.073, "c": 12.487, "alpha": 101.48, "beta": 97.78, "gamma": 104.62}, "sites": [["C", "2i", 0.0203, 0.3314, 0.0234], ["C", "2i", 0.1258, 0.8267, 0.1599], ["C", "2i", 0.1389, 0.0536, 0.289], ["C", "2i", 0.1507, 0.4365, 0.1232], ["C", "2i", 0.1631, 0.2839, 0.4382], ["C", "2i", 0.1661, 0.9175, 0.2727], ["C", "2i", 0.1751, 0.1377, 0.3959], ["C", "2i", 0.1989, 0.4391, 0.629], ["C", "2i", 0.2253, 0.0856, 0.4878], ["C", "2i", 0.2277, 0.871, 0.3667], ["C", "2i", 0.2353, 0.1941, 0.5903], ["C", "2i", 0.2545, 0.8207, 0.0876], ["C", "2i", 0.2512, 0.9527, 0.4757], ["C", "2i", 0.3893, 0.5595, 0.6493], ["C", "2i", 0.3892, 0.6781, 0.7463], ["C", "2i", 0.4679, 0.9042, 0.1117], ["H", "2i", 0.0721, 0.4705, 0.5942], ["H", "2i", 0.0872, 0.4231, 0.1965], ["H", "2i", 0.1636, 0.544, 0.1144], ["H", "2i", 0.1762, 0.4131, 0.7079], ["H", "2i", 0.2504, 0.7075, 0.732], ["H", "2i", 0.3001, 0.4239, 0.1349], ["H", "2i", 0.3233, 0.6695, 0.8934], ["H", "2i", 0.4018, 0.5989, 0.5741], ["H", "2i", 0.4833, 1.0127, 0.1041], ["H", "2i", 0.454, 0.1439, 0.9473], ["H", "2i", 0.4591, 0.0912, 0.8044], ["H", "2i", 0.5192, 0.5227, 0.6698], ["H", "2i", 0.487, 0.2283, 0.2488], ["O", "2i", 0.1287, 0.3682, 0.3871], ["O", "2i", 0.2608, 0.1859, 0.6864], ["O", "2i", 0.4087, 0.6328, 0.8464], ["N", "2i", 0.1694, 0.7305, 0.9849], ["N", "2i", 0.2015, 0.3093, 0.5541], ["S", "2i", 0.109, 0.2822, 0.9044], ["Cl", "2i", 0.0536, 0.1103, 0.1764], ["Cl", "2i", 0.2704, 0.7088, 0.3491], ["Cl", "2i", 0.3061, 0.8873, 0.589]], "relaxed_in": "r²SCAN+rVV10", "starting_structure": "a measured one from the Crystallography Open Database"}, "values": {"mean_charges_e": {"C": 0.32, "H": 0.09, "O": -1.19, "N": -1.29, "S": 0.32, "Cl": -0.17}, "charges_of_unlike_sites_e": {"C1": 0.46, "C2": -0.21, "C3": 0.12, "C4": -0.02, "C5": 1.51, "C6": 0.11, "C7": 0.02, "C8": 0.34, "C9": 0.01, "C10": 0.12, "C11": 1.52, "C12": 0.51, "C13": 0.12, "C14": 0.02, "C15": 0.55, "C16": -0.02, "H1": 0.08, "H2": 0.07, "H3": 0.05, "H4": 0.08, "H5": 0.02, "H6": 0.1, "H7": 0.62, "H8": 0.01, "H9": 0.04, "H10": 0.05, "H11": 0.07, "H12": 0.02, "H13": -0.01}, "mean_basin_volumes_Å3": {"C": 8.3, "H": 6.2, "O": 17.8, "N": 13.3, "S": 26.0, "Cl": 27.8}}, "ground_state": {"method": "r²SCAN+rVV10", "program": "our DFT code", "energy_above_hull_meV_per_atom": 282, "magnetic_order": "none"}, "notes_on_the_results": {"notes": ["The basins leave out 3% of the cell, where the density is under 0.001 electrons per bohr³."]}, "run_times": {"this_property": ["Our DFT code, r²SCAN+rVV10 single point with Bader charges (76 atoms, 60 k-points): 82 s on 16 vCPUs (Intel Xeon)."]}}